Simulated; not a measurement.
{"formula": "GaSb", "space_group": "P6_3mc", "property": "point defect", "of": {"defect": "interstitial H"}, "method": {"name": "r²SCAN+rVV10 supercell at one k-point, searched from several starting structures in PBEsol, corrected for its size, and set against HSE06's band edges", "program": "VASP 6.6.1, with our DFT code for the band edges and the permittivity, and pydefect 0.10.1 for the correction", "known_error": "Hydrogen's levels were 0.07 eV from measured ones on average in eight semiconductors; formation energies were 0.5 eV off for Schottky and Frenkel pairs, nearly all in halides, and a like calculation of neutral oxygen vacancies was 0.8 eV off."}, "notes": ["Charges from +1 to −1 were calculated, in a supercell of 48 atoms whose images lie 11.2 Å apart. There, at one mean-value k-point, away from Γ, VASP relaxed twelve defect structures with PBEsol, and then, with r²SCAN+rVV10, the best at each charge that the defect held. A relaxation stops, often at its first step in the second functional, once it is predicted to gain under 4 meV more in the first or 8 meV in the second, and that gain is counted. One that runs out of steps may have up to 50 meV left. The size correction (after Kumagai and Oba) uses a static permittivity of 14.8 to 15.3 by axis. Across a direct gap of only 0.45 eV that permittivity may be too large, and so the correction too small.", "H₂ is taken as no richer than at 1000 K and 1 bar, and all else is at 0 K.", "Only the nearest neighbours are listed, so longer bonds may be left out.", "The remaining notes are on the crystal's structure and ground state.", "The ground state's two gaps alone don't show whether spin–orbit coupling has inverted the bands.", "With spin–orbit coupling a gap in r²SCAN+rVV10 is usually too narrow, unless the bands are inverted, so it needn't be nearer the real one than the gap without."], "caution": "The crystal's structure or ground state is in some doubt; see the notes after the results.", "structure": {"cell": {"a": 4.301, "c": 7.094}, "sites": [["Ga", "2b", "1/3", "2/3", 0], ["Sb", "2b", "1/3", "2/3", 0.3737]], "relaxed_in": "r²SCAN+rVV10", "starting_structure": "a calculated one from the Materials Project"}, "values": {"host_band_gap_eV": 0.74, "stable_charges": [1, -1], "transition_levels": [{"charges": "+1/-1", "above_valence_band_eV": 0.13, "below_conduction_band_eV": 0.61}], "formation_energy_with_fermi_level_at_valence_band_top_eV": {"+1": 1.87, "-1": 2.12}, "formation_energy_with_fermi_level_in_mid_gap_eV": 1.75, "growth_for_these_energies": {"favours_the_defect": "most", "chemical_potentials_from_elements_at_0_K_eV": {"H": -0.71}, "in_equilibrium_with": ["H₂ gas at 1000 K and 1 bar"]}}, "ground_state": {"method": "r²SCAN+rVV10", "program": "our DFT code", "energy_above_hull_meV_per_atom": 12, "magnetic_order": "none"}, "notes_on_the_results": {"notes": ["Aligned by the mean electrostatic potential, HSE06's valence-band top lies 0.13 eV below r²SCAN+rVV10's, and its conduction-band bottom 0.20 eV above r²SCAN+rVV10's, whose gap is 0.41 eV with the supercell's settings. These values leave out spin–orbit coupling, which narrows the ground state's gap by 0.23 eV. Unless it is said below, a deep level stays put while those edges move, so its depth changes by that edge's shift.", "The level (+1/−1) takes more than one electron at once (negative U), and there the charge 0 lies 0.10 eV higher by a hydrogen-like estimate.", "At a charge of +1, it has 1 Sb at 1.74 Å and 1 Ga at 1.77 Å. At a charge of −1, it has 1 Ga at 1.63 Å, and one Ga atom has moved 1.1 Å towards it.", "The remaining notes are on the crystal's structure and ground state.", "The crystal lies 12 meV per atom above another structure of this formula, one from the Materials Project in space group F-43m.", "In r²SCAN+rVV10, a gap as narrow as this crystal's is often half the real one, or less."]}, "run_times": {"this_property": ["Our DFT code, r²SCAN single point, 2 runs (4 atoms): 6 s (108 k-points) and 9 s (486 k-points) on 4 vCPUs.", "Our DFT code, r²SCAN single point with band energies, 2 runs (4 atoms, 245 k-points): 7 s (bands at 15 k-points) and 12 s (bands at 112 k-points) on 4 vCPUs (Intel Xeon).", "Our DFT code, HSE06 single point with band energies (4 atoms, 196 k-points, bands at 2 k-points): 27 s on 16 vCPUs (AMD EPYC).", "Our DFT code, r²SCAN single point with band energies (4 atoms, 196 k-points, bands at 4 k-points): 6 s on 4 vCPUs (AMD EPYC).", "Our DFT code, r²SCAN DFPT Γ-point phonons, permittivity and Born charges with their ground state (4 atoms, 486 k-points, 1,568-point k-mesh for the density and further k-points of its own for the field's response): 68 s on 16 vCPUs (AMD EPYC).", "pydefect, finite-size charge corrections, 12 runs: 2 to 3 s each on 4 vCPUs (AMD EPYC), summing to 28 s.", "Its runs, timed or not, include those on the perfect crystal, and any on an element, but not those behind its hull of competing phases."]}}